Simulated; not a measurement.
{"case": "Pb in place of Ge or Si at the interface of Si₀.₅Ge₀.₅ on Si(110)", "method": "The results below are calculated by density functional theory, and not measured. Each follows the name of its functional. The learned potential PET-MAD relaxed 187 starting structures. From its lowest and displacements of the best, r²SCAN in our DFT code (PAW, 500 eV, Gaussian smearing of 0.1 eV) relaxed 25 to 0.02 eV/Å on a shifted 3×3 k-mesh, and gave the listed sites' values on 7×7. The cell keeps the clean superlattice's size. HSE06, also in our DFT code, ran on the whole cell at r²SCAN's structures. Its value is its difference from r²SCAN on 2×2, added to r²SCAN's. Taking that on 2×2 with another shift instead moves the energies and shifts that are given by up to 0.01 eV. Band edges are the bulk crystal's in the same functional, placed in the cell by the potential at its atoms. For the lower density, only each region's lowest site, and any undistorted rival of a distorted one, were relaxed again by r²SCAN in a wider cell, with spin where they had it and values on 3×4. The meshes leave a change of under about 0.03 eV between the densities unresolved. A site has spin only where a moment is given. Nothing has spin–orbit coupling.", "check_against_measurements": "Eight partition energies, of B, P and As between Si or Ge and SiGe and of Be and Zn at junctions on GaAs and InP, were compared with values worked out from measured concentrations, after scaling to the measured alloy where that differed. r²SCAN had the preferred side right in all eight and missed them by 0.05 eV (root mean square), and HSE06 by 0.07 eV, against 0.12 eV for guessing no preference. Arsenic was tested only against Ge, and the values on Si are means over two ordered alloys, of which that with 25% Ge gave P no preference. No measurement tested the segregation energies to the interface itself, the shifts, the offsets, any interstitial, any other dopant or host, or any other sort of junction.", "numerical_checks": "In 13 cases at such junctions, r²SCAN single points in VASP came within 0.02 eV of our DFT code's for one segregation energy each and any shift, and a finer k-mesh moved those by up to 0.02 eV. A longer search found no lower site for that energy. In eight more, with Li, Na, Cu, Br, Tl, Pb, Sc and Cd, r²SCAN in VASP came within 0.03 eV.", "limits": "This is one ordered interface at 0 K, with one dopant atom in each cell. It has no steps, dislocations, vacancies, clusters or second phases, which can dominate a real sample, and nothing tests whether so much of the dopant would dissolve.", "interface": "Calculated figures here are r²SCAN's, unless another method is named. The cell is a coherent (110) superlattice of 27 Å of Si and 28 Å of Si₀.₅Ge₀.₅, in the diamond structure, at r²SCAN's lattice constant of Si (a = 5.444 Å). The Si₀.₅Ge₀.₅ is compressed by 1.9% in the plane. The Si₀.₅Ge₀.₅ is an ordered stand-in for the random alloy, in which every atom has two Ge and two Si neighbours. The atoms and the period were relaxed in r²SCAN from the ideal lattice's sites. No intermixed or stepped interface was tried, and there are no dislocations.", "definitions": "The segregation energy is that of the cell with Pb on the lowest site found at the interface, less that with it on the lowest found in one side's interior, both in place of Ge or Si. It is negative where the dopant prefers the interface, which reaches from about 5.0 Å under the boundary to 3.9 Å over it. The boundary is the height at which Si, below, meets Si₀.₅Ge₀.₅. The energies in sites count from that lowest site at the interface. Every cell is neutral and has one dopant, so in an interior too the dopants form a sheet. Its carriers can pass to the other side, 1 to 2 nm away, so that reference isn't a bulk crystal's at a set Fermi level. The shift is the rise that the dopant gives to the bands of Si₀.₅Ge₀.₅ against those of Si, from the electrostatic potential at each side's deep atoms, followed along its slope to the boundary. Only one of the cell's two interfaces is doped. An offset is the edge of Si₀.₅Ge₀.₅ less that of Si. Pb was also tried as an interstitial, with DFT only where the potential put that near the lowest. Sites that replace different atoms are compared at the chemical potentials that the crystals Si and SiGe set.", "warnings": ["The alloy is one ordered arrangement. In r²SCAN two such alloys on Si departed from a steady trend with Ge by about 0.1 eV in the conduction offset and 0.06 eV in donors' energies, so smaller values needn't have a random alloy's sign."], "dopant_density_in_1e14_per_cm2": 1.19, "segregation_energy_eV": {"from the interior of Si": {"r2SCAN": -0.01, "HSE06": -0.01}, "from the interior of Si₀.₅Ge₀.₅": {"r2SCAN": -0.02, "HSE06": -0.02}}, "band_offset_shift_eV": {"r2SCAN": -0.01, "HSE06": -0.01}, "lowest_site_at_the_interface": {"relaxed_in": "r2SCAN", "place": "the first atomic layer of Si", "sort": "in place of Si", "height_over_the_boundary_A": -1.0, "neighbours": "3 Si at 2.57 to 2.58 Å and 1 Ge at 2.62 Å", "replaces_atom": 105}, "partition_energy_eV": {"inside Si₀.₅Ge₀.₅ less inside Si": {"r2SCAN": 0.01, "HSE06": 0.01}}, "band_offsets_eV": {"r2SCAN": {"clean": {"valence": 0.4, "conduction": -0.02}, "doped": {"valence": 0.39, "conduction": -0.03}}, "HSE06": {"clean": {"valence": 0.43, "conduction": -0.05}, "doped": {"valence": 0.42, "conduction": -0.06}}}, "at_a_lower_density_in_r2SCAN": {"dopant_density_in_1e14_per_cm2": 0.6, "segregation_energy_eV": {"from the interior of Si": -0.01, "from the interior of Si₀.₅Ge₀.₅": -0.02}, "band_offset_shift_eV": 0.0, "neighbours_at_the_interface": "3 Si at 2.57 to 2.58 Å and 1 Ge at 2.61 Å"}, "sites": [{"relaxed_in": "r2SCAN", "place": "the interior of Si", "sort": "in place of Si", "height_over_the_boundary_A": -14.4, "neighbours": "4 Si at 2.58 Å", "replaces_atom": 49, "counts_as_the_interface": false, "energy_eV": {"r2SCAN": 0.01, "HSE06": 0.01}}, {"relaxed_in": "r2SCAN", "place": "the fifth atomic layer of Si", "sort": "in place of Si", "height_over_the_boundary_A": -8.7, "neighbours": "4 Si at 2.58 Å", "replaces_atom": 73, "counts_as_the_interface": false, "energy_eV": {"r2SCAN": 0.01}}, {"relaxed_in": "r2SCAN", "place": "the third atomic layer of Si", "sort": "in place of Si", "height_over_the_boundary_A": -4.8, "neighbours": "4 Si at 2.58 Å", "replaces_atom": 89, "counts_as_the_interface": true, "energy_eV": {"r2SCAN": 0.0, "HSE06": 0.0}, "band_offset_shift_eV": {"r2SCAN": -0.01, "HSE06": -0.01}}, {"relaxed_in": "r2SCAN", "place": "the second atomic layer of Si", "sort": "in place of Si", "height_over_the_boundary_A": -2.9, "neighbours": "4 Si at 2.58 Å", "replaces_atom": 97, "counts_as_the_interface": true, "energy_eV": {"r2SCAN": 0.01}, "band_offset_shift_eV": {"r2SCAN": 0.0}}, {"relaxed_in": "r2SCAN", "place": "the first atomic layer of Si", "sort": "in place of Si", "height_over_the_boundary_A": -1.0, "neighbours": "3 Si at 2.57 to 2.58 Å and 1 Ge at 2.62 Å", "replaces_atom": 105, "counts_as_the_interface": true, "energy_eV": {"r2SCAN": 0.0, "HSE06": 0.0}, "band_offset_shift_eV": {"r2SCAN": -0.01, "HSE06": -0.01}}, {"relaxed_in": "r2SCAN", "place": "the second atomic layer of Si₀.₅Ge₀.₅", "sort": "in place of Si", "height_over_the_boundary_A": 2.9, "neighbours": "2 Si at 2.56 to 2.58 Å and 2 Ge at 2.60 to 2.62 Å", "replaces_atom": 121, "counts_as_the_interface": true, "energy_eV": {"r2SCAN": 0.02}, "band_offset_shift_eV": {"r2SCAN": 0.0}}, {"relaxed_in": "r2SCAN", "place": "the interior of Si₀.₅Ge₀.₅", "sort": "in place of Ge", "height_over_the_boundary_A": 12.8, "neighbours": "2 Si at 2.56 to 2.58 Å and 2 Ge at 2.59 to 2.61 Å", "replaces_atom": 163, "counts_as_the_interface": false, "energy_eV": {"r2SCAN": 0.05}}, {"relaxed_in": "r2SCAN", "place": "the interior of Si₀.₅Ge₀.₅", "sort": "in place of Si", "height_over_the_boundary_A": 12.9, "neighbours": "2 Si at 2.56 to 2.58 Å and 2 Ge at 2.60 to 2.62 Å", "replaces_atom": 161, "counts_as_the_interface": false, "energy_eV": {"r2SCAN": 0.02, "HSE06": 0.02}}], "change_in_an_electrons_potential_energy": {"about": "In r²SCAN, with the dopant on that lowest site: the median over the other atoms in slices of 4 Å, against the deep atoms of Si.", "height_over_the_boundary_A": [-25, -21, -17, -13, -10, -6, -2, 2, 6, 10, 14, 18, 22, 26], "eV": [0.0, 0.0, 0.0, 0.0, 0.0, 0.0, 0.0, -0.01, -0.01, -0.01, 0.0, 0.0, 0.0, 0.0]}, "structures": {"about": "Cartesian positions in Å, both relaxed in r²SCAN. The doped one has the lowest site at the interface, and began from PET-MAD's relaxed structure. Atoms count from 1.", "cell": [[9.4299, 0.0, 0.0], [3.1433, 8.8906, 0.0], [0.0, 0.0, 54.6687]], "boundary_z": 26.69, "clean": ["Si -0.005 0.027 0.717", "Si 6.281 4.472 0.716", "Si 7.075 6.684 0.699", "Si 0.789 2.239 0.699", "Si 7.074 -0.026 0.715", "Si 3.931 4.419 0.716", "Si 3.139 2.206 0.699", "Si 9.425 6.651 0.699", "Si 3.927 7.781 2.624", "Si 7.071 3.336 2.623", "Si 6.283 7.784 2.625", "Si 9.427 3.339 2.625", "Si 6.286 1.110 2.623", "Si 3.143 5.555 2.623", "Si 3.930 1.107 2.626", "Si 10.217 5.553 2.626", "Si 3.141 2.226 4.546", "Si 9.428 6.671 4.546", "Si 7.071 6.665 4.545", "Si 0.784 2.220 4.545", "Si 7.072 0.003 4.551", "Si 3.928 4.448 4.551", "Si -0.001 -0.003 4.551", "Si 6.285 4.442 4.551", "Si 3.927 1.112 6.471", "Si 10.214 5.557 6.471", "Si 6.286 7.778 6.470", "Si 9.429 3.333 6.471", "Si 3.928 7.778 6.476", "Si 7.072 3.333 6.476", "Si 6.284 1.112 6.475", "Si 3.141 5.557 6.475", "Si -0.002 0.000 8.399", "Si 6.285 4.446 8.399", "Si 7.071 6.668 8.397", "Si 0.784 2.223 8.398", "Si 7.070 -0.001 8.399", "Si 3.927 4.445 8.399", "Si 3.141 2.222 8.397", "Si 9.428 6.667 8.398", "Si 3.927 7.779 10.324", "Si 7.070 3.335 10.324", "Si 6.284 7.779 10.323", "Si 9.428 3.334 10.323", "Si 6.285 1.111 10.324", "Si 3.142 5.556 10.324", "Si 3.927 1.111 10.323", "Si 10.214 5.556 10.323", "Si 3.141 2.222 12.249", "Si 9.427 6.668 12.248", "Si 7.070 6.668 12.249", "Si 0.783 2.223 12.249", "Si 7.070 0.000 12.249", "Si 3.926 4.445 12.250", "Si -0.002 0.000 12.249", "Si 6.284 4.445 12.250", "Si 3.927 1.112 14.175", "Si 10.213 5.557 14.175", "Si 6.284 7.780 14.175", "Si 9.428 3.334 14.175", "Si 3.927 7.779 14.174", "Si 7.070 3.334 14.174", "Si 6.285 1.111 14.174", "Si 3.141 5.557 14.175", "Si -0.002 0.000 16.099", "Si 6.284 4.445 16.099", "Si 7.070 6.668 16.100", "Si 0.784 2.223 16.100", "Si 7.071 0.000 16.099", "Si 3.927 4.446 16.100", "Si 3.141 2.223 16.100", "Si 9.428 6.668 16.100", "Si 3.928 7.780 18.024", "Si 7.071 3.335 18.024", "Si 6.285 7.779 18.025", "Si 9.429 3.334 18.026", "Si 6.284 1.112 18.024", "Si 3.141 5.557 18.025", "Si 3.927 1.112 18.025", "Si 10.214 5.557 18.026", "Si 3.142 2.222 19.952", "Si 9.428 6.667 19.952", "Si 7.070 6.670 19.952", "Si 0.784 2.225 19.953", "Si 7.071 -0.001 19.948", "Si 3.928 4.444 19.948", "Si -0.002 0.002 19.948", "Si 6.285 4.447 19.947", "Si 3.931 1.111 21.878", "Si 10.218 5.557 21.878", "Si 6.282 7.781 21.878", "Si 9.425 3.336 21.878", "Si 3.924 7.781 21.872", "Si 7.068 3.335 21.872", "Si 6.287 1.111 21.872", "Si 3.145 5.556 21.871", "Si -0.001 0.000 23.800", "Si 6.286 4.444 23.800", "Si 7.075 6.664 23.797", "Si 0.789 2.219 23.797", "Si 7.069 0.002 23.800", "Si 3.926 4.448 23.799", "Si 3.139 2.228 23.797", "Si 9.426 6.672 23.798", "Si 3.951 7.768 25.707", "Si 7.095 3.322 25.707", "Si 6.302 7.777 25.722", "Si 9.446 3.332 25.723", "Si 6.261 1.124 25.707", "Si 3.118 5.570 25.707", "Si 3.910 1.114 25.724", "Si 10.197 5.559 25.725", "Si 3.135 2.179 27.680", "Si 9.421 6.624 27.680", "Si 7.078 6.714 27.679", "Si 0.792 2.268 27.680", "Ge 7.046 -0.019 27.652", "Ge 3.903 4.426 27.652", "Ge 0.027 0.020 27.653", "Ge 6.314 4.465 27.653", "Si 3.910 1.106 29.634", "Si 10.197 5.550 29.634", "Si 6.304 7.786 29.634", "Si 9.448 3.340 29.634", "Ge 3.934 7.807 29.676", "Ge 7.077 3.361 29.676", "Ge 6.281 1.085 29.675", "Ge 3.138 5.530 29.675", "Si -0.010 -0.020 31.660", "Si 6.276 4.426 31.659", "Ge 7.048 6.665 31.608", "Ge 0.762 2.220 31.610", "Si 7.082 0.020 31.659", "Si 3.939 4.466 31.659", "Ge 3.168 2.227 31.609", "Ge 9.454 6.671 31.609", "Si 3.911 7.775 33.597", "Si 7.055 3.330 33.596", "Ge 6.280 7.756 33.635", "Ge 9.424 3.311 33.637", "Si 6.305 1.117 33.596", "Si 3.161 5.562 33.596", "Ge 3.936 1.135 33.636", "Ge 10.222 5.581 33.636", "Si 3.133 2.206 35.616", "Si 9.420 6.652 35.617", "Si 7.083 6.686 35.616", "Si 0.796 2.240 35.617", "Ge 7.048 0.000 35.573", "Ge 3.906 4.445 35.572", "Ge 0.024 0.000 35.573", "Ge 6.311 4.446 35.573", "Si 3.911 1.108 37.553", "Si 10.198 5.553 37.553", "Si 6.305 7.785 37.554", "Si 9.449 3.340 37.554", "Ge 3.936 7.802 37.600", "Ge 7.080 3.358 37.599", "Ge 6.280 1.089 37.600", "Ge 3.137 5.533 37.599", "Si -0.010 -0.015 39.578", "Si 6.277 4.431 39.577", "Ge 7.048 6.670 39.532", "Ge 0.762 2.225 39.533", "Si 7.083 0.016 39.578", "Si 3.940 4.462 39.578", "Ge 3.167 2.223 39.532", "Ge 9.453 6.668 39.531", "Si 3.911 7.776 41.514", "Si 7.054 3.331 41.514", "Ge 6.280 7.758 41.561", "Ge 9.423 3.313 41.561", "Si 6.305 1.116 41.515", "Si 3.162 5.562 41.514", "Ge 3.937 1.135 41.560", "Ge 10.223 5.581 41.559", "Si 3.133 2.208 43.538", "Si 9.419 6.652 43.538", "Si 7.083 6.684 43.539", "Si 0.796 2.239 43.538", "Ge 7.048 0.001 43.494", "Ge 3.905 4.447 43.493", "Ge 0.024 0.000 43.492", "Ge 6.310 4.445 43.492", "Si 3.909 1.107 45.475", "Si 10.197 5.552 45.475", "Si 6.306 7.783 45.476", "Si 9.450 3.338 45.477", "Ge 3.938 7.803 45.519", "Ge 7.081 3.358 45.519", "Ge 6.278 1.091 45.519", "Ge 3.135 5.535 45.519", "Si -0.011 -0.015 47.496", "Si 6.276 4.430 47.496", "Ge 7.049 6.669 47.456", "Ge 0.761 2.224 47.457", "Si 7.082 0.015 47.495", "Si 3.939 4.460 47.495", "Ge 3.167 2.221 47.456", "Ge 9.455 6.666 47.455", "Si 3.907 7.776 49.432", "Si 7.051 3.331 49.432", "Ge 6.276 7.758 49.482", "Ge 9.419 3.314 49.483", "Si 6.309 1.114 49.433", "Si 3.166 5.559 49.433", "Ge 3.941 1.134 49.483", "Ge 10.228 5.580 49.483", "Si 3.131 2.207 51.458", "Si 9.417 6.652 51.458", "Si 7.083 6.683 51.457", "Si 0.797 2.238 51.458", "Ge 7.046 0.003 51.416", "Ge 3.902 4.449 51.417", "Ge 0.027 -0.004 51.415", "Ge 6.313 4.441 51.415", "Si 3.885 1.119 53.412", "Si 10.172 5.564 53.412", "Si 6.331 7.771 53.412", "Si 9.474 3.326 53.412", "Ge 3.956 7.799 53.439", "Ge 7.099 3.354 53.439", "Ge 6.260 1.093 53.438", "Ge 3.116 5.539 53.439"], "doped": ["Si -0.011 0.038 0.690", "Si 6.275 4.483 0.691", "Si 7.069 6.695 0.674", "Si 0.782 2.250 0.674", "Si 7.069 -0.016 0.690", "Si 3.926 4.429 0.691", "Si 3.132 2.217 0.674", "Si 9.419 6.663 0.674", "Si 3.921 7.792 2.594", "Si 7.065 3.346 2.595", "Si 6.276 7.795 2.597", "Si 9.420 3.350 2.597", "Si 6.279 1.121 2.595", "Si 3.136 5.566 2.595", "Si 3.924 1.117 2.597", "Si 10.211 5.563 2.597", "Si 3.135 2.237 4.514", "Si 9.422 6.683 4.514", "Si 7.065 6.675 4.514", "Si 0.779 2.230 4.514", "Si 7.065 0.013 4.520", "Si 3.922 4.459 4.520", "Si -0.008 0.009 4.519", "Si 6.279 4.454 4.520", "Si 3.921 1.122 6.436", "Si 10.208 5.568 6.436", "Si 6.279 7.790 6.436", "Si 9.422 3.345 6.436", "Si 3.922 7.789 6.439", "Si 7.066 3.344 6.442", "Si 6.278 1.123 6.441", "Si 3.135 5.568 6.441", "Si -0.008 0.012 8.359", "Si 6.279 4.457 8.362", "Si 7.065 6.679 8.360", "Si 0.778 2.234 8.360", "Si 7.065 0.010 8.362", "Si 3.922 4.455 8.362", "Si 3.135 2.233 8.360", "Si 9.422 6.679 8.360", "Si 3.922 7.790 10.279", "Si 7.065 3.345 10.284", "Si 6.279 7.790 10.283", "Si 9.422 3.346 10.282", "Si 6.278 1.123 10.283", "Si 3.135 5.568 10.283", "Si 3.921 1.122 10.282", "Si 10.208 5.567 10.282", "Si 3.135 2.234 12.204", "Si 9.422 6.680 12.204", "Si 7.065 6.678 12.205", "Si 0.778 2.233 12.204", "Si 7.065 0.011 12.205", "Si 3.922 4.455 12.206", "Si -0.008 0.011 12.198", "Si 6.278 4.456 12.206", "Si 3.921 1.121 14.126", "Si 10.208 5.567 14.126", "Si 6.279 7.790 14.128", "Si 9.421 3.346 14.127", "Si 3.922 7.789 14.117", "Si 7.064 3.345 14.129", "Si 6.277 1.123 14.127", "Si 3.135 5.567 14.128", "Si -0.010 0.012 16.033", "Si 6.277 4.458 16.052", "Si 7.066 6.679 16.052", "Si 0.778 2.234 16.049", "Si 7.063 0.010 16.049", "Si 3.920 4.454 16.051", "Si 3.135 2.232 16.049", "Si 9.423 6.678 16.049", "Si 3.923 7.788 17.946", "Si 7.065 3.344 17.971", "Si 6.279 7.788 17.976", "Si 9.420 3.346 17.973", "Si 6.277 1.125 17.970", "Si 3.135 5.567 17.974", "Si 3.919 1.121 17.974", "Si 10.208 5.568 17.974", "Si 3.123 2.235 19.893", "Si 9.423 6.690 19.893", "Si 7.064 6.671 19.901", "Si 0.769 2.235 19.898", "Si 7.066 0.017 19.892", "Si 3.928 4.452 19.896", "Si -0.005 0.006 19.860", "Si 6.283 4.449 19.898", "Si 3.907 1.104 21.803", "Si 10.231 5.577 21.803", "Si 6.279 7.776 21.830", "Si 9.421 3.373 21.815", "Si 3.920 7.786 21.775", "Si 7.061 3.345 21.831", "Si 6.254 1.127 21.809", "Si 3.150 5.557 21.824", "Si -0.076 0.106 23.584", "Si 6.285 4.447 23.768", "Si 7.119 6.654 23.738", "Si 0.782 2.270 23.731", "Si 7.025 0.023 23.733", "Si 3.920 4.400 23.739", "Si 3.136 2.190 23.739", "Si 9.460 6.662 23.738", "Pb 3.951 7.774 25.681", "Si 7.091 3.329 25.681", "Si 6.524 7.774 25.701", "Si 9.424 3.318 25.698", "Si 6.281 1.142 25.680", "Si 3.050 5.364 25.682", "Si 3.946 1.137 25.698", "Si 10.163 5.533 25.697", "Si 3.132 2.141 27.687", "Si 9.459 6.613 27.687", "Si 7.127 6.702 27.690", "Si 0.790 2.320 27.694", "Ge 6.999 0.002 27.665", "Ge 3.899 4.379 27.666", "Ge -0.047 0.125 27.822", "Ge 6.311 4.469 27.631", "Si 3.886 1.100 29.657", "Si 10.213 5.574 29.658", "Si 6.307 7.780 29.635", "Si 9.446 3.380 29.646", "Ge 3.935 7.809 29.730", "Ge 7.072 3.371 29.663", "Ge 6.247 1.102 29.687", "Ge 3.146 5.530 29.675", "Si -0.015 -0.013 31.700", "Si 6.276 4.425 31.658", "Ge 7.044 6.663 31.613", "Ge 0.746 2.231 31.614", "Si 7.077 0.040 31.665", "Si 3.941 4.472 31.661", "Ge 3.148 2.239 31.619", "Ge 9.451 6.695 31.620", "Si 3.905 7.783 33.626", "Si 7.048 3.339 33.601", "Ge 6.274 7.764 33.636", "Ge 9.414 3.323 33.640", "Si 6.298 1.129 33.602", "Si 3.158 5.570 33.598", "Ge 3.929 1.143 33.637", "Ge 10.220 5.590 33.639", "Si 3.127 2.213 35.618", "Si 9.415 6.660 35.618", "Si 7.079 6.696 35.616", "Si 0.790 2.251 35.618", "Ge 7.042 0.008 35.576", "Ge 3.899 4.452 35.574", "Ge 0.017 0.013 35.592", "Ge 6.303 4.459 35.573", "Si 3.904 1.117 37.554", "Si 10.191 5.563 37.555", "Si 6.301 7.793 37.553", "Si 9.443 3.349 37.554", "Ge 3.933 7.811 37.608", "Ge 7.075 3.367 37.596", "Ge 6.271 1.100 37.598", "Ge 3.129 5.544 37.597", "Si -0.017 -0.006 39.580", "Si 6.270 4.439 39.572", "Ge 7.043 6.677 39.529", "Ge 0.756 2.232 39.530", "Si 7.077 0.027 39.574", "Si 3.934 4.472 39.573", "Ge 3.161 2.234 39.530", "Ge 9.448 6.680 39.530", "Si 3.904 7.785 41.513", "Si 7.047 3.340 41.508", "Ge 6.272 7.767 41.553", "Ge 9.415 3.323 41.553", "Si 6.299 1.126 41.509", "Si 3.156 5.571 41.509", "Ge 3.932 1.143 41.553", "Ge 10.219 5.589 41.553", "Si 3.126 2.216 43.529", "Si 9.413 6.662 43.529", "Si 7.077 6.695 43.529", "Si 0.790 2.250 43.529", "Ge 7.043 0.010 43.485", "Ge 3.899 4.455 43.484", "Ge 0.018 0.012 43.487", "Ge 6.304 4.457 43.484", "Si 3.903 1.118 45.465", "Si 10.190 5.563 45.465", "Si 6.300 7.794 45.465", "Si 9.443 3.349 45.465", "Ge 3.933 7.811 45.509", "Ge 7.076 3.366 45.507", "Ge 6.271 1.100 45.507", "Ge 3.128 5.545 45.507", "Si -0.017 -0.005 47.482", "Si 6.269 4.440 47.480", "Ge 7.042 6.679 47.442", "Ge 0.755 2.233 47.442", "Si 7.077 0.027 47.481", "Si 3.933 4.472 47.481", "Ge 3.161 2.233 47.442", "Ge 9.447 6.679 47.443", "Si 3.900 7.787 49.416", "Si 7.043 3.342 49.416", "Ge 6.267 7.769 49.465", "Ge 9.411 3.324 49.465", "Si 6.302 1.125 49.416", "Si 3.159 5.571 49.416", "Ge 3.935 1.143 49.465", "Ge 10.221 5.588 49.465", "Si 3.124 2.218 51.438", "Si 9.411 6.663 51.438", "Si 7.077 6.694 51.438", "Si 0.791 2.249 51.438", "Ge 7.039 0.014 51.397", "Ge 3.896 4.459 51.397", "Ge 0.020 0.008 51.397", "Ge 6.306 4.453 51.397", "Si 3.878 1.130 53.390", "Si 10.164 5.575 53.390", "Si 6.324 7.783 53.390", "Si 9.467 3.338 53.390", "Ge 3.950 7.808 53.416", "Ge 7.093 3.363 53.416", "Ge 6.252 1.104 53.416", "Ge 3.109 5.549 53.416"]}, "run_times": ["r²SCAN relaxation in our DFT code, 26 runs (224 atoms): 163 to 757 s each on 16 vCPUs (AMD EPYC, Intel Xeon).", "search of the dopant's sites with the learned potential PET-MAD (224 atoms): 730 s on 16 vCPUs (AMD EPYC).", "r²SCAN single point in our DFT code, 12 runs (2 to 224 atoms): 4 to 94 s each on 16 vCPUs (AMD EPYC, Intel Xeon).", "r²SCAN single point in our DFT code, 21 runs (224 to 448 atoms): 192 to 875 s each on 32 vCPUs (AMD EPYC).", "HSE06 single point in our DFT code, 10 runs (224 atoms): 135 to 195 s each on 32 vCPUs (AMD EPYC).", "r²SCAN relaxation in our DFT code, 4 runs (448 atoms): 225 to 407 s each on 32 vCPUs (AMD EPYC).", "r²SCAN band edges of a bulk crystal in our DFT code, 4 runs (2 to 8 atoms): 4 to 18 s each on 16 vCPUs (AMD EPYC).", "HSE06 band edges of a bulk crystal in our DFT code, 2 runs (2 to 8 atoms): 6 to 24 s each on 16 vCPUs (AMD EPYC)."]}